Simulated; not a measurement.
{"formula": "In6TeO12", "space_group": "R-3", "property": "point defect", "of": {"defect": "In on Te's site"}, "method": {"name": "HSE06 supercell at one k-point, with the atoms held where r²SCAN left them after a search in PBEsol, and corrected for its size", "program": "VASP 6.6.1, with our DFT code for the band gap and the permittivities, and pydefect 0.10.1 for the correction", "known_error": "This sort of defect wasn't checked systematically, but donors' levels deeper than 0.1 eV were 0.3 eV from measured ones on average, and anion vacancies' 0.5 eV."}, "notes": ["Charges from +3 to −3 were calculated, in a supercell of 76 atoms whose images lie 9.5 Å apart. There, at one mean-value k-point, away from Γ, VASP relaxed 30 defect structures with PBEsol, and then, with r²SCAN, the best at each charge that the defect held. A relaxation stops, often at its first step in the second functional, once it is predicted to gain under 4 meV more in the first or 8 meV in the second, and that gain is counted. One that runs out of steps may have up to 50 meV left. The size correction (after Kumagai and Oba) uses a static permittivity of 14.0 to 15.0 by axis.", "Each charge's spin was chosen at a k-point that splits degenerate levels, and in PBEsol unless another came close there, so a higher one may be the true one. Only the nearest neighbours are listed, so longer bonds may be left out.", "The remaining notes are on the crystal's structure and ground state.", "The gap of an oxide of Zn, Cd, In or tetravalent Sn in r²SCAN is often half the real one."], "caution": "Some of these results are doubtful; see the notes after them.", "structure": {"cell": {"a": 9.479, "c": 9.016}, "sites": [["In", "18f", 0.0361, 0.2507, 0.6447], ["Te", "3a", 0, 0, 0], ["O", "18f", 0.0221, 0.2207, 0.3962], ["O", "18f", 0.0272, 0.1839, 0.8842]], "relaxed_in": "r²SCAN", "starting_structure": "a calculated one from the Materials Project"}, "values": {"host_band_gap_eV": 2.87, "stable_charges": [0, -1, -2, -3], "further_charges_may_be_stable": true, "transition_levels": [{"charges": "0/-1", "above_valence_band_eV": 0.57, "below_conduction_band_eV": 2.3}, {"charges": "-1/-2", "above_valence_band_eV": 1.07, "below_conduction_band_eV": 1.79}, {"charges": "-2/-3", "above_valence_band_eV": 1.5, "below_conduction_band_eV": 1.37}]}, "ground_state": {"method": "r²SCAN", "program": "our DFT code", "energy_above_hull_meV_per_atom": 4, "magnetic_order": "none"}, "notes_on_the_results": {"notes": ["VASP then ran HSE06 on eight of the defect's structures and on the perfect cell, with the atoms held. Those are the states that were stable in r²SCAN or might become so, and the hybrid hasn't tested any other charge. The valence-band top is the perfect cell's highest level, moved by r²SCAN's step from its k-point to the true top, and the gap of 2.9 eV is HSE06's by our DFT code. These values leave out spin–orbit coupling, which hardly changes the ground state's gap.", "The study in r²SCAN has these doubts. At a charge of +3, but for the move of the valence-band top to HSE06's, holes are bound hardly more deeply than in the perfect crystal, if at all, and may lie on the host. So that charge isn't counted. Whether a charge more positive than 0 is stable isn't known, since that turns on an energy that this method can't give. The hybrid ran only on its structures, so a level beside a charge of +3 isn't settled here either.", "A carrier is widely spread in the hybrid. In so small a cell its exchange with itself and the size correction then make its level too deep, so that isn't settled.", "A charge of +1, +2 or +3 isn't counted, since its last carriers are probably the band's own, which only so small a cell holds near the defect.", "As the Fermi level rises through the gap, the defect's charge seems to go from +3 to +2, then +1, then 0, then −1, then −2, then −3. (+3/+2) isn't settled, and came out 0.04 eV above the valence-band top and 2.83 eV below the conduction-band bottom. (+2/+1) isn't settled, and came out 0.11 eV above the valence-band top and 2.76 eV below the conduction-band bottom. (+1/0) isn't settled, and came out 0.32 eV above the valence-band top and 2.55 eV below the conduction-band bottom. (0/−1) lies 0.57 eV above the valence-band top and 2.30 eV below the conduction-band bottom. (−1/−2) lies 1.07 eV above the valence-band top and 1.79 eV below the conduction-band bottom. (−2/−3) lies 1.50 eV above the valence-band top and 1.37 eV below the conduction-band bottom.", "Counting from the valence-band top, the study from r²SCAN's energies, in the same gap, has (+3/0) at 0.20 eV; (0/−1) at 0.35 eV; (−1/−2) at 1.52 eV; (−2/−3) at 1.80 eV. Not all of that study's levels are settled.", "At a charge of −3, it has 6 O at 2.16 Å, where Te had 6 O at 1.94 Å. At a charge of −2, with one unpaired electron and 73% of the atoms' spin on one O, it has 6 O at 2.11 to 2.21 Å, where Te had 6 O at 1.94 Å. At a charge of −1, with two unpaired electrons and 76% of the atoms' spin on six O, it has 6 O at 2.12 Å, where Te had 6 O at 1.94 Å. At a charge of 0, with three unpaired electrons and 69% of the atoms' spin on eight O, it has 6 O at 2.13 Å, where Te had 6 O at 1.94 Å. At a charge of +1, with four unpaired electrons, it has 6 O at 2.13 Å, where Te had 6 O at 1.94 Å.", "At a charge of +3, +2 and +1 a carrier has a wide orbital, which in so small a cell gains up to 0.14 eV too much by exchange with itself, so it may be bound that much less.", "That near the valence-band top, and at so high a charge, (+3/+2) and (+2/+1) may not lie in the gap at all, given the error of the correction for the cell's size.", "HSE06 often makes so wide a gap too narrow, by a few tenths of an eV or, in the widest, by over 2 eV, so levels may lie further from one edge or both than is given, and one just inside the true gap may be missed."]}, "run_times": {"this_property": ["Our DFT code, HSE06 single point with band energies (19 atoms, 54 k-points, bands at 2 k-points): 71 s on 16 vCPUs (AMD EPYC).", "Our DFT code, r²SCAN single point with band energies (19 atoms, 100 k-points, bands at 4 k-points): 13 s on 4 vCPUs (AMD EPYC).", "Our DFT code, r²SCAN DFPT Γ-point phonons, permittivity and Born charges with their ground state (19 atoms, 81 k-points, further k-points of its own for the field's response): 58 s on 16 vCPUs (AMD EPYC).", "pydefect, finite-size charge corrections, 47 runs: 2 to 6 s each on 4 vCPUs, summing to 2.2 min.", "Its runs, timed or not, include those on the perfect crystal, and the semilocal search for the defect's structures."]}}